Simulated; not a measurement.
{"material": "amorphous Sb₅₅Te₄₅", "family": "selector and phase-change alloys", "design": {"base": "Sb", "second": "Te", "second_percent": 45, "third": null, "third_percent": 0, "fourth": null, "fourth_percent": 0}, "nominal_atomic_percent": {"Sb": 55.0, "Te": 45.0}, "method": "One cell of this glass, which learned potentials quenched from the melt and DFT then relaxed. One cell's values scatter about the glass's. The melts were cooled under a load, which was chosen to bring six trial glasses near their measured densities. So fast a quench leaves more disorder than a real glass has, and the composition may really crystallise or unmix. The cells were relaxed in r²SCAN+rVV10 at one k-point, without spin, first by VASP and then more tightly by our DFT code, which moved this cell's atoms by up to 0.07 Å. The density, the neighbours, the spectrum and HSE06's levels are our DFT code's, of the cells as it left them. The moduli, the formation energy and any dielectric constant are VASP's, of the cells as VASP had left them. A cell counts as relaxed if no force is over 0.15 eV/Å. A learned potential proposes how the ions follow a strain or a field, and directions in which it slides are pinned. That can leave one cell's modulus a fifth too high. The moduli are Voigt's averages, an upper bound. Neighbours are counted within 0.4 Å of the sum of their covalent radii but not across four-membered rings, and their means are over the atoms. The mean bond length averages each kind of bond's median. The formation energy is from the elements' crystals and molecules, whose runs had their own cutoff and k-meshes, with no correction. The electrons' responses are plain r²SCAN's. The spectrum is our DFT code's, of independent electrons on a 2×2×2 mesh, with the empty bands raised by HSE06's shift. Tauc's line is fitted where α is 100,000 to 400,000 per cm. The index is at 1550 nm, from that spectrum alone. The index leaves out the defects' absorption, below the Tauc gap or under 0.25 eV in r²SCAN. A nearly gapless cell's index can be a fifth from the others'. In plain r²SCAN this cell's gap is 0.30 eV at Γ, but 0.04 eV on the spectrum's mesh, so a gap at Γ overstates its band gap.", "check_against_measurements": {"summary": "Against measurements on chalcogenide films and glasses, this method's mean error, and its root-mean-square error in a change, were: density 3% low and 4% (32 cases, and 1 with no value); Young's modulus 14% low and 20% (32 cases); index 7% high and 11% (18 cases); dielectric constant κ 4% high and 24% (8 cases, and 2 with no value); Tauc gap 22% low and 29% (27 cases). Over amorphous materials of all sorts, they were 1% high and 2% for 50 bond lengths, and 1% high and 13% for 53 coordination numbers. Between like materials the Tauc gap did no better than predicting no change. There were too few cases to judge dielectric constant κ. No formation energy or thermal conductivity was compared. The check didn't have our DFT code's relaxation, spectra and levels, so the errors with those are untested.", "properties": {"density": {"bar": "met", "least_change_taken_as_resolved": "10%"}, "Young's modulus": {"bar": "missed, with an error in a change of 20%, against a bar of 13% and 44% for predicting no change", "least_change_taken_as_resolved": "22%"}, "refractive index": {"bar": "missed, with an error in a change of 11%, against a bar of 3.5% and 22% for predicting no change", "least_change_taken_as_resolved": "13%"}, "mean bond length": {"bar": "missed, with an error in a change of 2.7% among films, against a bar of 2% and 22% for predicting no change", "least_change_taken_as_resolved": "4%"}, "mean coordination number": {"bar": "missed, with an error in a change of 13% (15% among films), against a bar of 10% and 69% for predicting no change", "least_change_taken_as_resolved": "17%"}}, "failed": {"Tauc gap, between like materials": "an error in a change of 29%, against a bar of 9% and 24% for predicting no change"}}, "atoms_in_the_cell": {"Sb": 54, "Te": 44}, "density_g_per_cm3": 6.105, "youngs_modulus_gpa": null, "mean_coordination": 2.755, "mean_bond_length_angstrom": 2.905, "formation_energy_ev_per_atom": 0.035, "refractive_index": 5.597, "bulk_modulus_gpa": null, "shear_modulus_gpa": null, "hse06_gap_between_levels_at_gamma_ev": 0.424, "failures": ["It gave no response to a field. As VASP had left it, its gap in r²SCAN is under 0.25 eV, which is too narrow for a finite field."], "structure_from_the_learned_potential": {"cubic_cell_side_angstrom": 14.736, "positions_angstrom": {"Sb": [[13.362, 14.693, 12.538], [12.415, 6.29, 9.991], [1.144, 13.261, 0.866], [12.38, 6.732, 2.715], [6.941, 2.594, 7.278], [8.87, 14.432, 4.884], [0.609, 12.138, 8.223], [14.098, 2.598, 8.372], [8.183, 7.428, 9.278], [6.44, 3.592, 10.652], [9.222, 13.995, 9.78], [13.213, 10.282, 1.989], [5.654, 0.738, 5.501], [5.148, 7.037, 12.444], [7.603, 7.917, 4.021], [1.842, 13.773, 5.707], [1.152, 8.605, 6.155], [11.79, 2.774, 4.378], [13.964, 11.407, 14.2], [6.38, 4.584, 5.313], [0.092, 2.751, 3.11], [2.283, 4.943, 9.982], [3.47, 0.529, 7.646], [13.851, 7.675, 12.163], [0.141, 12.165, 3.395], [4.899, 13.564, 2.852], [3.683, 1.423, 13.272], [8.782, 3.801, 14.387], [6.655, 9.958, 9.247], [4.318, 6.257, 6.453], [11.664, 2.265, 12.169], [9.346, 1.081, 13.441], [0.51, 4.905, 5.053], [10.502, 5.257, 12.136], [1.95, 8.79, 10.289], [7.156, 13.678, 7.712], [4.369, 3.119, 1.577], [0.551, 8.277, 1.747], [13.922, 0.656, 0.621], [9.916, 9.756, 4.171], [5.124, 12.376, 13.363], [3.893, 2.758, 4.402], [11.42, 12.911, 4.998], [2.267, 0.657, 3.324], [1.703, 4.312, 1.244], [10.578, 8.666, 1.532], [11.295, 10.748, 10.623], [13.086, 13.877, 8.734], [5.916, 9.697, 1.861], [10.216, 4.772, 2.956], [3.766, 11.515, 1.074], [5.558, 5.699, 2.356], [11.101, 1.789, 9.432], [8.467, 12.94, 0.782]], "Te": [[5.918, 4.166, 13.419], [2.642, 13.646, 12.496], [0.078, 10.942, 10.742], [11.521, 3.309, 0.778], [7.325, 0.724, 11.508], [7.55, 10.37, 14.424], [8.492, 6.676, 1.006], [12.653, 4.609, 6.402], [8.877, 5.95, 5.642], [4.066, 12.086, 5.27], [2.147, 10.045, 3.499], [13.254, 0.196, 6.085], [2.423, 6.042, 12.602], [5.247, 6.137, 9.524], [4.481, 9.853, 11.679], [9.521, 4.2, 9.516], [11.771, 7.837, 5.269], [4.341, 7.614, 0.552], [10.875, 12.262, 7.847], [1.924, 3.345, 6.977], [3.104, 6.359, 3.804], [6.242, 14.667, 0.304], [8.486, 7.418, 12.079], [7.508, 12.061, 3.321], [3.023, 9.917, 7.877], [4.816, 13.255, 9.225], [5.737, 8.696, 6.09], [12.048, 13.549, 2.083], [8.437, 11.314, 11.078], [14.332, 3.982, 10.841], [10.854, 8.525, 8.77], [9.659, 2.065, 6.374], [11.693, 9.235, 13.014], [1.093, 2.54, 13.806], [13.043, 5.811, 14.138], [3.777, 2.346, 10.516], [13.778, 10.439, 6.594], [9.811, 0.827, 2.396], [1.375, 9.546, 14.061], [1.036, 0.551, 9.7], [7.706, 2.871, 2.375], [0.322, 6.962, 8.517], [7.891, 11.099, 6.852], [11.081, 13.092, 12.778]]}}, "structure_relaxed_by_dft": {"cubic_cell_side_angstrom": 14.911, "positions_angstrom": {"Sb": [[13.387, 14.614, 12.86], [12.593, 6.413, 10.394], [1.21, 13.504, 1.141], [12.634, 6.696, 3.022], [6.883, 2.748, 7.583], [8.961, 14.814, 5.001], [0.571, 12.234, 8.247], [14.172, 2.555, 8.63], [8.154, 7.452, 9.282], [6.401, 3.841, 10.644], [9.269, 13.941, 9.846], [13.427, 10.268, 2.032], [5.519, 0.916, 5.853], [5.054, 7.091, 12.574], [7.711, 7.808, 4.039], [1.675, 14.061, 5.774], [1.377, 8.838, 6.004], [11.881, 2.798, 4.592], [14.348, 11.667, 14.603], [6.468, 4.627, 5.462], [14.897, 2.939, 3.055], [2.073, 5.159, 9.95], [3.341, 0.435, 8.041], [13.967, 8.103, 12.389], [0.186, 12.215, 3.592], [5.09, 13.909, 2.604], [3.857, 1.302, 13.288], [8.789, 3.84, 14.763], [6.749, 10.045, 9.253], [4.307, 6.411, 6.355], [12.009, 2.215, 12.314], [9.543, 1.08, 13.37], [0.436, 4.967, 5.166], [10.445, 5.31, 12.093], [2.159, 8.965, 10.137], [7.191, 13.779, 7.833], [4.398, 3.11, 1.525], [0.478, 8.17, 1.477], [14.033, 0.565, 0.715], [9.965, 9.68, 3.986], [5.434, 12.396, 13.468], [3.804, 2.81, 4.553], [11.456, 13.226, 5.183], [1.973, 0.891, 3.49], [1.776, 4.242, 1.081], [10.936, 8.453, 1.486], [11.376, 10.769, 10.713], [13.189, 13.881, 8.877], [6.007, 9.832, 1.902], [10.462, 4.793, 3.058], [3.976, 11.715, 0.993], [5.503, 5.692, 2.233], [11.432, 1.723, 9.572], [8.772, 12.863, 1.053]], "Te": [[5.842, 4.12, 13.588], [2.882, 13.662, 12.585], [0.094, 10.918, 10.737], [11.595, 3.542, 0.768], [7.538, 0.817, 11.4], [7.805, 10.385, 14.711], [8.652, 6.615, 0.665], [12.857, 4.634, 6.607], [8.932, 6.026, 5.87], [4.144, 12.773, 5.268], [2.275, 10.318, 3.589], [13.364, 0.168, 6.262], [2.267, 6.293, 12.576], [5.262, 6.392, 9.621], [4.657, 9.902, 11.829], [9.729, 4.166, 9.604], [11.726, 7.982, 5.4], [4.356, 7.759, 0.553], [10.998, 12.283, 7.86], [2.003, 3.399, 6.957], [3.078, 6.271, 3.771], [6.791, 14.64, 0.089], [8.445, 7.361, 12.092], [7.267, 12.302, 3.484], [3.14, 10.237, 7.78], [4.942, 13.317, 9.453], [5.724, 8.789, 5.896], [12.242, 13.74, 2.175], [8.497, 11.428, 11.127], [14.589, 4.032, 11.036], [11.01, 8.535, 9.03], [9.684, 2.254, 6.419], [11.671, 9.54, 13.205], [1.259, 2.324, 13.925], [13.714, 6.429, 14.65], [3.929, 2.386, 10.52], [14.036, 10.445, 6.598], [10.006, 0.855, 2.485], [1.464, 9.751, 14.233], [0.948, 0.474, 9.994], [7.752, 2.803, 2.349], [0.393, 7.145, 8.598], [7.918, 11.24, 6.906], [10.829, 13.397, 13.302]]}}, "structure_as_vasp_had_left_it": {"cubic_cell_side_angstrom": 14.918, "positions_angstrom": {"Sb": [[13.405, 14.646, 12.877], [12.613, 6.394, 10.393], [1.215, 13.524, 1.169], [12.648, 6.693, 3.01], [6.898, 2.739, 7.548], [8.957, 14.794, 5.005], [0.581, 12.247, 8.255], [14.207, 2.535, 8.582], [8.176, 7.453, 9.279], [6.432, 3.843, 10.656], [9.278, 13.972, 9.843], [13.431, 10.268, 2.063], [5.566, 0.894, 5.8], [5.064, 7.093, 12.562], [7.714, 7.831, 4.038], [1.717, 14.041, 5.796], [1.36, 8.816, 6.033], [11.886, 2.781, 4.571], [14.332, 11.687, 14.638], [6.453, 4.637, 5.441], [14.899, 2.949, 3.077], [2.087, 5.154, 9.943], [3.352, 0.465, 8.047], [13.981, 8.104, 12.398], [0.208, 12.203, 3.632], [5.085, 13.917, 2.604], [3.828, 1.321, 13.317], [8.79, 3.84, 14.765], [6.754, 10.048, 9.248], [4.3, 6.429, 6.367], [12.0, 2.237, 12.298], [9.54, 1.09, 13.374], [0.445, 4.981, 5.18], [10.44, 5.303, 12.106], [2.133, 8.97, 10.172], [7.187, 13.793, 7.835], [4.401, 3.095, 1.551], [0.473, 8.158, 1.482], [14.026, 0.581, 0.738], [9.994, 9.688, 4.032], [5.411, 12.403, 13.465], [3.826, 2.802, 4.541], [11.476, 13.215, 5.173], [1.972, 0.877, 3.504], [1.781, 4.266, 1.122], [10.937, 8.481, 1.503], [11.38, 10.78, 10.725], [13.207, 13.923, 8.863], [5.983, 9.83, 1.907], [10.463, 4.794, 3.047], [3.945, 11.724, 0.994], [5.509, 5.701, 2.239], [11.438, 1.722, 9.546], [8.764, 12.868, 1.024]], "Te": [[5.872, 4.141, 13.574], [2.845, 13.69, 12.61], [0.069, 10.94, 10.756], [11.612, 3.527, 0.762], [7.525, 0.828, 11.406], [7.754, 10.391, 14.694], [8.659, 6.623, 0.671], [12.866, 4.608, 6.612], [8.936, 6.018, 5.85], [4.192, 12.765, 5.288], [2.28, 10.29, 3.597], [13.405, 0.165, 6.227], [2.273, 6.278, 12.586], [5.275, 6.392, 9.614], [4.628, 9.91, 11.82], [9.709, 4.173, 9.611], [11.751, 7.956, 5.417], [4.355, 7.757, 0.536], [11.011, 12.317, 7.878], [2.008, 3.412, 6.994], [3.072, 6.288, 3.774], [6.768, 14.649, 0.076], [8.446, 7.384, 12.099], [7.279, 12.305, 3.465], [3.127, 10.234, 7.806], [4.932, 13.322, 9.456], [5.731, 8.806, 5.911], [12.225, 13.72, 2.161], [8.496, 11.445, 11.13], [14.603, 4.002, 11.011], [11.029, 8.539, 9.033], [9.689, 2.238, 6.417], [11.679, 9.537, 13.222], [1.23, 2.356, 13.957], [13.723, 6.411, 14.651], [3.936, 2.397, 10.532], [14.037, 10.458, 6.601], [9.998, 0.843, 2.481], [1.444, 9.764, 14.245], [1.011, 0.464, 9.993], [7.745, 2.791, 2.353], [0.357, 7.143, 8.604], [7.936, 11.25, 6.908], [10.852, 13.413, 13.274]]}}, "notes_on_the_results": {"why_null": "Values of youngs_modulus_gpa, bulk_modulus_gpa and shear_modulus_gpa that aren't known to be sound are left out."}, "run_times": ["melt and quench on a learned NEP in LAMMPS, and an anneal on PET-MAD-S 1.6, 6 runs (98 to 102 atoms): 1,065 to 1,682 s each on 4 vCPUs (AMD EPYC, Intel Xeon).", "r²SCAN+rVV10 relaxation in our DFT code, 6 runs (98 to 102 atoms): 78 to 150 s each on 8 vCPUs (AMD EPYC).", "r²SCAN optical spectrum and HSE06 levels in our DFT code, 6 runs (98 to 102 atoms): 157 to 416 s each on 16 vCPUs (AMD EPYC, Intel Xeon)."]}